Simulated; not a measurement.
{"formula": "CsLi2TlBr6", "space_group": "P1", "property": "electric field gradients and quadrupole couplings", "method": {"name": "r²SCAN+rVV10", "program": "dft", "known_error": "In our tests on 74 crystals, 83 quadrupole couplings of various elements lay typically 10% from the measured ones, and within 25% four times in five, though small ones can be far off."}, "notes": ["The gradients are for atoms at rest. Vzz is the tensor's principal value of largest size. A coupling is the size of eQVzz/h, for the isotope's tabulated quadrupole moment Q (Stone, IAEA, INDC(NDS)-0833, 2021). A site's number counts its element's sites in the structure's order.", "Spin–orbit coupling is left out, which can move the gradients at and beside Tl. In our tests it moved some heavy elements' by next to nothing, and Bi's in Bi₂Se₃ by over half.", "We haven't compared a gradient at Tl with measurement, so the known error doesn't cover it.", "The remaining notes are on the crystal's structure and ground state.", "The gap of a halide in r²SCAN+rVV10 is typically 25 to 35% too narrow, by our tests."], "caution": "The crystal's structure or ground state is in some doubt; see the notes after the results.", "structure": {"cell": {"a": 6.898, "b": 6.867, "c": 7.34, "alpha": 98.6, "beta": 98.83, "gamma": 109.79}, "sites": [["Cs", "1a", 0, 0, 0], ["Li", "1a", 0.6047, 0.1163, 0.5171], ["Li", "1a", 0.5665, 0.5639, 0.3292], ["Tl", "1a", 0.1158, 0.6094, 0.5189], ["Br", "1a", 0.3323, 0.3353, 0.4954], ["Br", "1a", 0.324, 0.7664, 0.2451], ["Br", "1a", 0.4361, 0.9254, 0.7795], ["Br", "1a", 0.7623, 0.3189, 0.2402], ["Br", "1a", 0.9108, 0.4339, 0.7741], ["Br", "1a", 0.8826, 0.8761, 0.4855]], "relaxed_in": "r²SCAN+rVV10", "starting_structure": "a calculated one from the Alexandria database"}, "values": {"sites": {"Cs": {"Vzz_1e21_V_per_m2": 6.41, "asymmetry": 0.18, "isotope": "133Cs", "quadrupole_coupling_size_MHz": 0.532, "highest_NQR_line_MHz": 0.114}, "Li1": {"Vzz_1e21_V_per_m2": 0.077, "asymmetry": 0.16, "isotope": "7Li", "quadrupole_coupling_size_MHz": 0.075, "highest_NQR_line_MHz": 0.038}, "Li2": {"Vzz_1e21_V_per_m2": 0.113, "asymmetry": 0.43, "isotope": "7Li", "quadrupole_coupling_size_MHz": 0.11, "highest_NQR_line_MHz": 0.056}, "Tl": {"Vzz_1e21_V_per_m2": -7.27, "asymmetry": 0.79}, "Br1": {"Vzz_1e21_V_per_m2": 27.7, "asymmetry": 0.16, "Vzz_axis": "at 87° to its shortest bond (to Li)", "isotope": "79Br", "quadrupole_coupling_size_MHz": 207, "highest_NQR_line_MHz": 104}, "Br2": {"Vzz_1e21_V_per_m2": 23.7, "asymmetry": 0.18, "Vzz_axis": "towards a neighbouring Tl", "isotope": "79Br", "quadrupole_coupling_size_MHz": 177, "highest_NQR_line_MHz": 88.9}, "Br3": {"Vzz_1e21_V_per_m2": 30.9, "asymmetry": 0.22, "Vzz_axis": "towards a neighbouring Tl", "isotope": "79Br", "quadrupole_coupling_size_MHz": 231, "highest_NQR_line_MHz": 116}, "Br4": {"Vzz_1e21_V_per_m2": 20.4, "asymmetry": 0.13, "Vzz_axis": "towards a neighbouring Tl", "isotope": "79Br", "quadrupole_coupling_size_MHz": 152, "highest_NQR_line_MHz": 76.2}, "Br5": {"Vzz_1e21_V_per_m2": 33.8, "asymmetry": 0.2, "Vzz_axis": "towards a neighbouring Tl", "isotope": "79Br", "quadrupole_coupling_size_MHz": 252, "highest_NQR_line_MHz": 127}, "Br6": {"Vzz_1e21_V_per_m2": 24.1, "asymmetry": 0.18, "Vzz_axis": "at 87° to its shortest bond (to Li)", "isotope": "79Br", "quadrupole_coupling_size_MHz": 180, "highest_NQR_line_MHz": 90.6}}}, "ground_state": {"method": "r²SCAN+rVV10", "program": "dft", "energy_above_hull_meV_per_atom": 47, "magnetic_order": "none"}, "notes_on_the_results": {"notes": ["By Löwdin's projections, Br1's p orbital along the axis of Vzz holds 1.67 electrons, and the two across it 1.92 each on average; Br3's p orbital along the axis of Vzz holds 1.60 electrons, and the two across it 1.90 each on average; Br5's p orbital along the axis of Vzz holds 1.58 electrons, and the two across it 1.90 each on average. These counts move charge from anions to cations, so they compare only between sites with like neighbours, and to about 0.03 electron. In our tests such counts followed large changes of a gradient, but not always those of about 10%.", "The remaining notes are on the crystal's structure and ground state.", "The crystal's relaxation moved far from the starting structure."]}, "run_times": {"this_property": ["r²SCAN+rVV10 single point with electric field gradients (10 atoms, 150 k-points): 23 s on 16 vCPUs (Intel Xeon).", "r²SCAN+rVV10 single point (10 atoms, 150 k-points): 10 s on 16 vCPUs (AMD EPYC).", "Together these used 8.8 vCPU-minutes."]}}